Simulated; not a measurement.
{"formula": "HfTaMn2Ir2Al2", "space_group": "P-4m2", "property": "orbital make-up of the electronic states", "method": {"name": "r²SCAN, with Löwdin's projections of the states", "program": "our DFT code", "known_error": "In our tests on 61 crystals, our DFT code and VASP agreed within 0.05 eV on a centre and 1 point on a share nine times in ten, but another choice of orbitals often changes a share by 10 to 60% of itself, and typically moves a centre by 0.1 eV, or by 0.3 for an early metal's d and 0.7 for a metal's p."}, "notes": ["Our DFT code projects the states on free atoms' orbitals, made orthogonal by Löwdin's method, and our own script averages over energy, so counts and shares are approximate.", "A shell's centre is the mean energy of the middle 80% of its filled states, over all its element's atoms, and its marks are the means around their 10% and 90% points. Its count includes its share of the bonds, so a formally empty shell has one too.", "Energies are from the Fermi level, and states are counted down to −12 eV, or −17 for Hf 5d, Ta 5d and Al 3p. A shell may have gaps between its marks, so its centre is a mean and needn't be a level. Weight in a distant band can pull a mark far out, and the centre too.", "Densities of states are of both spins, and are converged to about 5%, except beside narrow peaks and in dips. Those at the Fermi level are averaged over about 0.1 eV, so beside a steep edge they take in its tail.", "The rest of the states lies in shells that aren't named, such as most elements' outer s, or in no orbital, as between the atoms. Most metals' empty p shells aren't projected on, so their neighbours' counts and shares take in part of that weight.", "These states are calculated without spin–orbit coupling, which would split Hf 5d, Ir 5d and Ta 5d.", "The remaining notes are on the crystal's structure and ground state.", "r²SCAN can give a metal moments that are too large, or that the real one lacks, and can choose the wrong order."], "caution": "The crystal's structure or ground state is in some doubt; see the notes after the results.", "structure": {"cell": {"a": 4.418, "c": 6.269}, "sites": [["Hf", "1a", 0, 0, 0], ["Ta", "1c", 0.5, 0.5, 0.5], ["Mn", "2g", 0, 0.5, 0.2566], ["Ir", "2g", 0, 0.5, 0.7423], ["Al", "1b", 0.5, 0.5, 0], ["Al", "1d", 0, 0, 0.5]], "relaxed_in": "r²SCAN", "starting_structure": "a calculated one from the Open Quantum Materials Database"}, "values": {"filled_shells": {"Hf 5d": {"electrons_per_atom": 3.2, "centre_eV": -3.3, "lower_mark_eV": -6.3, "upper_mark_eV": -0.8}, "Ta 5d": {"electrons_per_atom": 4.1, "centre_eV": -3.34, "lower_mark_eV": -6.0, "upper_mark_eV": -0.8}, "Mn 3d": {"electrons_per_atom": 5.7, "centre_eV": -2.79, "lower_mark_eV": -4.7, "upper_mark_eV": -0.7}, "Ir 5d": {"electrons_per_atom": 8.0, "centre_eV": -3.86, "lower_mark_eV": -5.5, "upper_mark_eV": -2.0}, "Al 3p": {"electrons_per_atom": 2.6, "centre_eV": -3.96, "lower_mark_eV": -6.8, "upper_mark_eV": -1.2}}, "states_at_the_fermi_level_per_eV_per_atom": 0.51, "mean_states_per_eV_per_atom_in_ranges_from_the_fermi_level": {"−1.5 to 0 eV": 0.47, "−0.3 to 0 eV": 0.47, "0 to 0.3 eV": 0.6, "0 to 1.5 eV": 0.58}, "shares_at_the_fermi_level_percent": {"Mn 3d": 49, "Ir 5d": 13, "Ta 5d": 11, "Hf 5d": 10, "Al 3p": 5, "the rest": 12}, "states_at_the_fermi_level_per_eV_per_atom_of_its_element": {"Hf 5d": 0.42, "Ta 5d": 0.44, "Mn 3d": 1.01, "Ir 5d": 0.26, "Al 3p": 0.11}}, "ground_state": {"method": "r²SCAN", "program": "our DFT code", "energy_above_hull_meV_per_atom": 64, "magnetic_order": "antiferromagnetic"}, "notes_on_the_results": {"notes": ["Within 1.5 eV of the Fermi level the density of states, per eV and atom and averaged over about 0.1 eV, is highest (0.89) at +0.40 eV. It stays above half of that from −0.18 to +0.97 eV. Within 1.5 eV of the Fermi level it is lowest (0.25) at −1.25 eV.", "The remaining notes are on the crystal's structure and ground state.", "In its magnetic order, a distortion strains the crystal by up to 0.4%, which is averaged out in the structure that is given."]}, "run_times": {"this_property": ["Our DFT code, r²SCAN single point with density of states (16 atoms, 6×6×6 k-mesh, 11×11×11 k-mesh for the density of states, spin-polarised): 2.3 min on 16 vCPUs (AMD EPYC)."]}}